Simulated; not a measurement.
{"property": "hyperfine couplings of a paramagnetic defect, as ESR and ENDOR would see them", "host": "4H-SiC", "formula": "SiC", "defect": "Mg on a site of Si next to P on a site of Si", "symbol": "Mg_Si–P_Si", "charge": 1, "spin_S": "1", "lies_on": "the quasi-cubic site of Si and the quasi-cubic site of Si", "method": "Every coupling is calculated by DFT, and not measured, in the plane-wave PAW program VASP 6.6.1 (a patched build), with the tensors as in Szász, Hornos, Marsman and Gali (Phys. Rev. B 88, 075202). Each is under its method's name: the screened hybrid HSE06; DD-PBE0, an unscreened hybrid with a share of 1/ε∞ = 0.151 of exact exchange (with ε∞ from r²SCAN in our DFT code); the meta-GGA r²SCAN; or the GGA PBEsol. With less exact exchange a trapped carrier tends to spread further. The cell has 160 sites, on r²SCAN's lattice from our DFT code, with the Γ point alone, a cutoff of 405 eV and the PAW files C, Mg_pv, P_GW and Si_GW. The starting structure and the spin came from an earlier search over sites, shapes and spins, in r²SCAN and HSE06 in our DFT code. HSE06 relaxed it at that spin, aiming at forces under 0.05 eV/Å. Each method was then made self-consistent at that one structure and spin, from HSE06's orbitals. To show the one k-point's error, which is probably smaller in the hybrids, PBEsol was also run on a 2×2×2 Monkhorst–Pack mesh. The contact term includes VASP's perturbative term for the core's polarisation at C, which VASP finds with a GGA's potential in every method. It leaves out the frozen core's polarisation at Mg, P and Si. The calculation is scalar-relativistic, with no spin–orbit coupling, and so has no g shift and no orbital term. It has no vibrations either. Nuclear spins, moments and abundances are from EasySpin's table, after Stone (IAEA INDC(NDS)-0658 and 0650).", "lab_check": "For nuclei other than transition-metal guests' own, the method passed its check against 73 measured couplings of 45 centres: HSE06's median error in a coupling's size was 7%, with 65 within 30%. DD-PBE0's was 7%, r²SCAN's 10% and PBEsol's 19%. HSE06's median error in 16 measured quadrupole couplings' sizes was 8%, and 58 of 71 centres had the point group of their source's model. Signs weren't checked, and many of the measured values were read from abstracts or from others' tables. Another 8 measured centres have no finished calculation.", "known_error": "In tests in HSE06 on a few centres, the largest coupling of the atom with the most spin changed by up to 7% in a cell twice as large (5 centres, in SiC, AlN, Si₃N₄ and HfO₂), by up to 3% with a higher cutoff and finer grids (9 centres), and by under 1% when relaxed further (10). In the first two of those tests, weaker couplings changed by up to 11% and 6%. All of those were at the Γ point. For five more centres in smaller cells of InGaZnO₄, In₂O₃ and ZnO, three of them at a mean-value point, the higher cutoff and finer grids changed none by over 4%. In narrower gaps the spin reaches further, and the errors are larger: for Se⁺ in Si, in PBEsol, 512 sites on a mesh changed the nearest Si's coupling by about 20%, and a weaker one by over a factor of two. Each PAW file was tested on a few small radicals or free ions, against all-electron X2C in PySCF in the same functional, with the coupling's operator by our own code. Each isotope below has VASP's error in a for the worst test with s-like spin, and for the worst with pure p or d spin, whose a comes from polarisation alone, where there was such a test. Those errors are percentages of the all-electron HSE06 value, and a positive one lies on the side away from zero. With p or d spin, much of r²SCAN's and PBEsol's difference from HSE06 in a is this error in the core's treatment, so b and the atoms' spins compare the functionals more fairly. The field gradients weren't tested in that way. Quadrupole couplings of B, Zn, Ga, Ge and In may be somewhat off. Searching 61 defects again, with three times the random moves, found a lower state at 7 of their 183 stable charges (4%).", "definitions": "Couplings are for H = S·A·I, with the state's whole spin S, and include the sign of the isotope's magnetic moment. The isotropic part a is the contact term. The axial part b is half of the dipolar principal value of largest size, so an axial tensor has a + 2b along its axis and a − b across it. At g = 2, 28.0 MHz splits a line by 1 mT. Vzz is the electric field gradient's principal value of largest size, and η is |Vxx − Vyy|/|Vzz|. In the methods other than HSE06, b and Vzz are from the principal values whose axes lie nearest to HSE06's. An atom's spin is the net spin, in electrons, of all the space that is nearer to it than to any other atom, so a vacancy's is shared among its neighbours. The parts by angular momentum are those within its PAW sphere, which misses much of a diffuse orbital and can take in some of a neighbour's. Places are in Å from the defect's middle. They and the axes are in the Cartesian frame of the primitive cell below. A small v is a vacancy.", "structure_in_HSE06": {"in_words": "One P lies on a 4-fold site of Si, with 4 C at 1.75 to 1.83 Å. One Mg lies on a 4-fold site of Si, with 4 C at 2.08 to 2.15 Å. Those two atoms are 3.09 Å apart.", "atoms_as_element_x_y_z_spin": ["P -1.54 0.00 0.01 0.00", "Mg 1.54 0.00 -0.01 0.10", "C -0.21 0.92 -0.65 0.04", "C -3.05 0.83 -0.57 0.01", "C -1.52 -1.73 -0.58 0.01", "C -1.52 -0.02 1.84 0.00", "C 1.59 -0.03 2.09 0.21", "C 3.33 0.98 -0.66 0.49", "C 1.57 -2.05 -0.67 0.52"]}, "spin_on_all_atoms_by_element": {"HSE06": {"C": 1.83, "Mg": 0.1, "P": 0.0, "Si": 0.06}, "DD-PBE0": {"C": 1.82, "Mg": 0.1, "P": 0.0, "Si": 0.08}, "r²SCAN": {"C": 1.85, "Mg": 0.1, "P": 0.0, "Si": 0.05}, "PBEsol": {"C": 1.77, "Mg": 0.08, "P": 0.0, "Si": 0.14}, "PBEsol on the mesh": {"C": 1.76, "Mg": 0.1, "P": 0.0, "Si": 0.15}}, "isotopes": {"²⁵Mg": {"I": "5/2", "γ/2π_MHz/T": -2.608, "Q_barn": 0.199, "natural_abundance_percent": 10.0, "tests_on_radicals": {"with s-like spin": {"all_electron_a_in_HSE06_MHz": -177, "VASP's_error_percent": {"HSE06": 0, "r²SCAN": -6, "PBEsol": 0}}, "VASP's_error_in_b_in_HSE06_percent": 1}}, "³¹P": {"I": "1/2", "γ/2π_MHz/T": 17.251, "natural_abundance_percent": 100.0, "tests_on_radicals": {"with s-like spin": {"all_electron_a_in_HSE06_MHz": 1159, "VASP's_error_percent": {"HSE06": 2, "r²SCAN": -4, "PBEsol": 3}}, "with pure p spin": {"all_electron_a_in_HSE06_MHz": 131, "VASP's_error_percent": {"HSE06": 14, "r²SCAN": -21, "PBEsol": 31}}, "VASP's_error_in_b_in_HSE06_percent": -1}}, "¹³C": {"I": "1/2", "γ/2π_MHz/T": 10.708, "natural_abundance_percent": 1.07, "tests_on_radicals": {"with s-like spin": {"all_electron_a_in_HSE06_MHz": 288, "VASP's_error_percent": {"HSE06": 1, "r²SCAN": 9, "PBEsol": 5}}, "with pure p spin": {"all_electron_a_in_HSE06_MHz": 83.2, "VASP's_error_percent": {"HSE06": 5, "r²SCAN": 40, "PBEsol": 19}}, "VASP's_error_in_b_in_HSE06_percent": 3}}, "²⁹Si": {"I": "1/2", "γ/2π_MHz/T": -8.465, "natural_abundance_percent": 4.6832, "tests_on_radicals": {"with s-like spin": {"all_electron_a_in_HSE06_MHz": -416, "VASP's_error_percent": {"HSE06": 1, "r²SCAN": -5, "PBEsol": 2}}, "with pure p spin": {"all_electron_a_in_HSE06_MHz": -145, "VASP's_error_percent": {"HSE06": 3, "r²SCAN": -15, "PBEsol": 8}}, "VASP's_error_in_b_in_HSE06_percent": -1}}}, "about_the_shells": "No symmetry was imposed on the runs. The approximate point group has those of the crystal's operations that keep the nearby atoms within 0.07 Å (0.2 Å in a flexible network, if its bonds match), and the main spins and their couplings within 15%, in HSE06 or on a mesh if one was run. Spins and tensors are averaged over it, since the supercell and its k-point often have less symmetry than the defect. Where they split like nuclei by more than that, the group found is too low. A shell is the nuclei of one element that lie about as far from the defect's middle and whose principal values match within about 5% of the largest, by symmetry or by chance. Its values are their mean, and its place, neighbours and axis are those of one of them. Only the defect's own atoms, those with the most spin and the most strongly coupled are given, and none that lies nearly as close to the defect's image in the next cell. The values are for one frozen structure, whose spin can be gathered on fewer atoms than ESR finds. A real centre that hops or tunnels between like distortions shows their average, and one on another of the host's sites may differ.", "approximate_point_group": "C1", "shells": [{"nucleus": "²⁵Mg", "count": 1, "role": "the defect's own", "place_Å": "1.54 0.00 -0.01", "from_the_nearest_atom_with_the_most_spin_Å": 2.15, "neighbours": "4 C at 2.08 to 2.15 Å", "spin_on_each_atom": {"HSE06": 0.103, "DD-PBE0": 0.098, "r²SCAN": 0.097, "PBEsol": 0.084, "PBEsol on the mesh": 0.095}, "spin_in_its_sphere_in_HSE06": {"s": -0.006, "p": 0.036, "d": 0.013}, "isotropic_a_MHz": {"HSE06": 7.64, "DD-PBE0": 6.39, "r²SCAN": 4.26, "PBEsol": 2.34, "PBEsol on the mesh": 2.46}, "axial_b_MHz": {"HSE06": 1.82, "DD-PBE0": 1.67, "r²SCAN": 1.61, "PBEsol": 1.26, "PBEsol on the mesh": 1.34}, "principal_values_in_HSE06_MHz": [11.3, 6.03, 5.61], "axis_of_b_in_HSE06": "0.71 -0.27 0.65", "quadrupole_coupling_eQVzz/h_MHz": {"HSE06": -14.0, "DD-PBE0": -12.8, "r²SCAN": -12.2, "PBEsol": -9.75, "PBEsol on the mesh": -10.5}, "η_in_HSE06": 0.25}, {"nucleus": "³¹P", "count": 1, "role": "the defect's own", "place_Å": "-1.54 0.00 0.01", "from_the_nearest_atom_with_the_most_spin_Å": 3.79, "neighbours": "4 C at 1.75 to 1.83 Å", "spin_on_each_atom": {"HSE06": 0.001, "DD-PBE0": 0.002, "r²SCAN": 0.001, "PBEsol": 0.003, "PBEsol on the mesh": 0.002}, "spin_in_its_sphere_in_HSE06": {"p": -0.001, "d": 0.002}, "isotropic_a_MHz": {"HSE06": -3.76, "DD-PBE0": -3.78, "r²SCAN": -4.33, "PBEsol": -3.64, "PBEsol on the mesh": -2.4}, "axial_b_MHz": {"HSE06": 0.41, "DD-PBE0": 0.4, "r²SCAN": 0.4, "PBEsol": 0.35, "PBEsol on the mesh": 0.38}, "principal_values_in_HSE06_MHz": [-4.24, -4.09, -2.93], "axis_of_b_in_HSE06": "0.91 0.26 -0.34"}, {"nucleus": "¹³C", "count": 1, "role": "the one with the most spin in HSE06", "place_Å": "1.57 -2.05 -0.67", "neighbours": "3 Si at 1.85 to 1.87 Å and 1 Mg at 2.15 Å", "spin_on_each_atom": {"HSE06": 0.524, "DD-PBE0": 0.482, "r²SCAN": 0.484, "PBEsol": 0.379, "PBEsol on the mesh": 0.386}, "spin_in_its_sphere_in_HSE06": {"s": 0.016, "p": 0.282}, "isotropic_a_MHz": {"HSE06": 21.7, "DD-PBE0": 17.9, "r²SCAN": 36.6, "PBEsol": 12.7, "PBEsol on the mesh": 13.0}, "core's_part_of_a_in_HSE06_MHz": -28.9, "axial_b_MHz": {"HSE06": 24.7, "DD-PBE0": 22.8, "r²SCAN": 23.5, "PBEsol": 17.3, "PBEsol on the mesh": 17.7}, "principal_values_in_HSE06_MHz": [71.1, -3.52, -2.4], "axis_of_b_in_HSE06": "-0.02 0.95 0.32"}, {"nucleus": "¹³C", "count": 1, "place_Å": "3.33 0.98 -0.66", "from_the_nearest_atom_with_the_most_spin_Å": 3.5, "neighbours": "3 Si at 1.85 to 1.87 Å and 1 Mg at 2.14 Å", "spin_on_each_atom": {"HSE06": 0.492, "DD-PBE0": 0.441, "r²SCAN": 0.434, "PBEsol": 0.327, "PBEsol on the mesh": 0.363}, "spin_in_its_sphere_in_HSE06": {"s": 0.014, "p": 0.264}, "isotropic_a_MHz": {"HSE06": 19.6, "DD-PBE0": 15.7, "r²SCAN": 30.8, "PBEsol": 10.2, "PBEsol on the mesh": 12.0}, "core's_part_of_a_in_HSE06_MHz": -27.0, "axial_b_MHz": {"HSE06": 23.2, "DD-PBE0": 20.8, "r²SCAN": 20.9, "PBEsol": 14.7, "PBEsol on the mesh": 16.6}, "principal_values_in_HSE06_MHz": [65.9, -4.03, -3.06], "axis_of_b_in_HSE06": "0.80 0.49 -0.35"}, {"nucleus": "¹³C", "count": 1, "place_Å": "1.59 -0.03 2.09", "from_the_nearest_atom_with_the_most_spin_Å": 3.42, "neighbours": "3 Si at 1.83 to 1.84 Å and 1 Mg at 2.10 Å", "spin_on_each_atom": {"HSE06": 0.205, "DD-PBE0": 0.206, "r²SCAN": 0.193, "PBEsol": 0.174, "PBEsol on the mesh": 0.221}, "spin_in_its_sphere_in_HSE06": {"s": 0.008, "p": 0.115}, "isotropic_a_MHz": {"r²SCAN": 16.0, "PBEsol": 7.72}, "core's_part_of_a_in_HSE06_MHz": -11.7, "axial_b_MHz": {"HSE06": 9.8, "DD-PBE0": 9.73, "r²SCAN": 9.19, "PBEsol": 7.71, "PBEsol on the mesh": 9.93}, "principal_values_in_HSE06_MHz": [33.7, 4.87, 3.71], "axis_of_b_in_HSE06": "-0.15 0.05 0.99"}, {"nucleus": "²⁹Si", "count": 1, "place_Å": "3.14 -2.71 0.05", "from_the_nearest_atom_with_the_most_spin_Å": 1.85, "neighbours": "4 C at 1.85 to 1.88 Å", "spin_on_each_atom": {"HSE06": 0.001, "DD-PBE0": 0.003, "r²SCAN": 0.0, "PBEsol": 0.008, "PBEsol on the mesh": 0.006}, "spin_in_its_sphere_in_HSE06": {"s": -0.004, "p": -0.005, "d": 0.009}, "isotropic_a_MHz": {"HSE06": 16.1, "DD-PBE0": 14.2, "r²SCAN": 14.6, "PBEsol": 9.82, "PBEsol on the mesh": 8.85}, "axial_b_MHz": {"HSE06": -0.45, "DD-PBE0": -0.49, "r²SCAN": -0.51, "PBEsol": -0.49, "PBEsol on the mesh": -0.39}, "principal_values_in_HSE06_MHz": [16.9, 16.2, 15.2]}, {"nucleus": "²⁹Si", "count": 1, "place_Å": "4.69 -0.04 0.05", "from_the_nearest_atom_with_the_most_spin_Å": 3.77, "neighbours": "4 C at 1.85 to 1.89 Å", "spin_on_each_atom": {"HSE06": 0.0, "DD-PBE0": 0.001, "r²SCAN": -0.001, "PBEsol": 0.005, "PBEsol on the mesh": 0.005}, "spin_in_its_sphere_in_HSE06": {"s": -0.003, "p": -0.007, "d": 0.009}, "isotropic_a_MHz": {"HSE06": 14.8, "DD-PBE0": 12.7, "r²SCAN": 13.2, "PBEsol": 8.49, "PBEsol on the mesh": 8.71}, "axial_b_MHz": {"HSE06": 0.26, "DD-PBE0": 0.23, "r²SCAN": 0.33, "PBEsol": 0.2, "PBEsol on the mesh": 0.2}, "principal_values_in_HSE06_MHz": [15.3, 14.6, 14.4], "axis_of_b_in_HSE06": "0.17 0.73 -0.66"}, {"nucleus": "¹³C", "count": 1, "place_Å": "3.11 -4.48 -0.60", "from_the_nearest_atom_with_the_most_spin_Å": 2.88, "neighbours": "4 Si at 1.88 to 1.90 Å", "spin_on_each_atom": {"HSE06": 0.073, "DD-PBE0": 0.076, "r²SCAN": 0.078, "PBEsol": 0.078, "PBEsol on the mesh": 0.066}, "spin_in_its_sphere_in_HSE06": {"s": 0.003, "p": 0.045}, "isotropic_a_MHz": {"HSE06": 6.12, "DD-PBE0": 5.24, "r²SCAN": 8.47, "PBEsol": 4.05, "PBEsol on the mesh": 5.11}, "core's_part_of_a_in_HSE06_MHz": -4.66, "axial_b_MHz": {"HSE06": 4.15, "DD-PBE0": 4.26, "r²SCAN": 4.33, "PBEsol": 4.05, "PBEsol on the mesh": 3.49}, "principal_values_in_HSE06_MHz": [14.4, 2.09, 1.86], "axis_of_b_in_HSE06": "-0.33 0.94 0.07"}], "zero_field_splitting": {"about": "It's for H = D(Sz² − S(S+1)/3) + E(Sx² − Sy²), and has only the electrons' magnetic dipole interaction, in one spin-polarised determinant. That leaves out spin–orbit coupling, which matters beside heavier atoms, or where two spins share one atom or a diatomic. It isn't corrected for spin contamination, which can change it by tens of per cent. A D or an E under about 150 MHz can be wholly the supercell's, and where E is near D/3, D's sign means little. Unless symmetry makes it zero, a small E beside a large D is rough, and is given only as a bound. It missed its check against 8 measured centres in diamond, SiC and h-BN: HSE06's median error in D's size was 42%, with 6 too large, and PBEsol's was 23%.", "D_MHz": {"HSE06": -1585, "DD-PBE0": -1317, "r²SCAN": 1413, "PBEsol": 992}, "axis_in_HSE06": "0.45 0.89 0.04"}, "agreement_between_methods": {"about": "Each is against HSE06. The overlap is 1 − Σ|s − s′|/Σ(|s| + |s′|) over all atoms, and is 1 where their spins are the same. The counts and the mean are over the shells above that have a principal value of 5 MHz or more in HSE06, and the mean is of the changes' sizes, in the principal value whose axis lies nearest to that of HSE06's largest.", "DD-PBE0": {"overlap_of_the_atoms'_spins": 0.95, "shells_with_the_same_sign_of_a": "7 of 7", "same_strongest_shell": true, "mean_change_in_the_largest_principal_value_percent": 11}, "r²SCAN": {"overlap_of_the_atoms'_spins": 0.94, "shells_with_the_same_sign_of_a": "7 of 7", "same_strongest_shell": true, "mean_change_in_the_largest_principal_value_percent": 14}, "PBEsol": {"overlap_of_the_atoms'_spins": 0.82, "shells_with_the_same_sign_of_a": "7 of 7", "same_strongest_shell": true, "mean_change_in_the_largest_principal_value_percent": 37}}, "host_crystal": {"space_group": "P6_3mc", "primitive_cell_Å": ["3.0779 0.0000 0.0000", "-1.5390 2.6655 0.0000", "0.0000 0.0000 10.0772"], "supercell_matrix": [[0, 4, 0], [2, -1, -1], [-5, -2, 0]], "nearest_image_Å": 12.3}, "run_times": ["a rough start in PBEsol or PBEsol+U, an HSE06 relaxation, and the couplings in HSE06 and then in the three other methods, and in PBEsol on a mesh, in VASP (160 atoms): 10,076 s on 16 vCPUs (Intel Xeon)."]}